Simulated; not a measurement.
{"formula": "HfMnSi", "space_group": "Pnma", "property": "magnetocrystalline anisotropy and orbital moments", "method": {"name": "r²SCAN with spin–orbit coupling, in the projected form, by second variation, summed by tetrahedra, without the spins' canting", "program": "dft", "known_error": "On 20 ferromagnetic metals in our tests, given their measured structures and orders, it had the measured easy direction for 16 and the anisotropy constant within a factor of two for 10, but another order can reverse its sign. r²SCAN has no unique form for spins that can tilt. On 60 random magnets with small cells, in the DFT code but with smearing, older PAW data and coarser k-meshes, the spin–orbit part in its multicollinear form, which we trust less, differed from the projected form's by a median of 21%, and had the other sign for 6."}, "notes": ["In the calculated order, spins are opposed in all of the Mn–Mn pairs at 2.84 Å and in none at 3.82 Å. The real crystal's pattern can be another.", "With so heavy an element, second variation can be a third off a self-consistent result.", "The anisotropy is for 0 K, and includes the dipolar energy. We haven't tested the orbital moments against measurements.", "The remaining notes are on the crystal's structure and ground state.", "r²SCAN can give a metal moments that are too large, or that the real one lacks, and can choose the wrong order.", "r²SCAN's large moments on Mn made several metals' volumes over 5% too large in our tests."], "caution": "The crystal's structure or ground state is in some doubt; see the notes after the results.", "values": {"anisotropy_constant_MJ_per_m3": 1.36, "anisotropy_energy_meV_per_magnetic_atom": 0.4, "easy_axis": "c", "hard_axis": "b", "direction_is_clear_of_the_k_point_error": true, "orbital_moments_μB": {"spins along c": {"Hf": -0.015, "Mn": 0.013}, "spins along a": {"Hf": -0.009, "Mn": 0.018}}}, "structure": {"cell": {"a": 6.454, "b": 3.815, "c": 7.617}, "sites": [["Hf", "4c", 0.0244, 0.25, 0.1767], ["Mn", "4c", 0.1464, 0.25, 0.5607], ["Si", "4c", 0.2705, 0.25, 0.8728]], "relaxed_in": "r²SCAN", "starting_structure": "a calculated one from the Materials Project"}, "ground_state": {"method": "r²SCAN", "program": "dft", "energy_above_hull_meV_per_atom": 0, "magnetic_order": "antiferromagnetic"}, "notes_on_the_results": {"notes": ["Spin–orbit coupling is added to the collinear state by second variation. In r²SCAN the spin moments within atomic spheres are Hf ±0.11, Mn ±3.06 μB.", "The easiest direction is c. Spins along a cost 0.398 meV per magnetic atom more, and along b, the hardest, 0.571. The barrier between the first two is K = 1.36 MJ/m³, to within about 0.04 from the k-points and how they are summed.", "In meV per magnetic atom, the energy along a less that along c is made of +0.41 from spin–orbit coupling in second variation with smearing, −0.02 from removing the smearing and +0.01 from the dipolar fields between the atoms (without a sample's shape). Half the change in each element's spin–orbit energy is Hf +0.37, Mn +0.03, Si −0.01. That splits what two elements cause together equally between them, and would add up to the first part if second order were exact.", "Orbital moments are means over a site's atoms, projected on orthogonalised (Löwdin) atomic orbitals, in second variation, and positive where parallel to the atom's spin.", "The dipolar part is summed over the spin density of the run without spin–orbit coupling. It leaves out each atom's field on itself, taking an atom to be all the points that lie nearest to it. With touching spheres as the atoms, it would be +0.010 meV per magnetic atom, in place of +0.012.", "In its projected form, r²SCAN sees the spin density only along the direction that is being tested, so a tilt of the spins away from that direction has no exchange field. Symmetry lets the spins cant when they lie along some of these directions. The projected form leaves out the energy of that canting, which can exceed the whole anisotropy, and reverse its sign.", "The finest k-mesh has 2,000 points. The directions' energies are summed on it by tetrahedra, which have no smearing but converge more slowly with the k-mesh. The density, the spin and orbital moments and the elements' shares have a Gaussian smearing of 0.1 eV. The PAW data and the cutoff, of 528 eV, are the defaults of the DFT code.", "The remaining notes are on the crystal's structure and ground state.", "Against the structure on which the magnetic orders were first compared, the lowest one's relaxation strains the crystal by up to 2.1% and shifts atoms by up to 0.08 Å."]}, "run_times": {"this_property": ["r²SCAN single point (12 atoms, 250 k-points, spin-polarised): 22 s on 8 vCPUs (Intel Xeon).", "NumPy and SciPy, dipolar sum over the spin density: 3 s on 8 vCPUs (Intel Xeon).", "r²SCAN single point with force-theorem magnetic anisotropy, continued from the converged state (12 atoms, 250 k-points, 2,000-point k-mesh for the non-self-consistent bands, spin-polarised): 4.5 min on 8 vCPUs (Intel Xeon).", "Together these used 39 vCPU-minutes."]}}